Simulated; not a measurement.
{"formula": "BaAl(BO3)F2", "space_group": "P-62c", "property": "electric field gradients and quadrupole couplings", "method": {"name": "r²SCAN", "program": "dft", "known_error": "In our tests on 74 crystals, 83 quadrupole couplings of various elements lay typically 10% from the measured ones, and within 25% four times in five, though small ones can be far off."}, "notes": ["The gradients are for atoms at rest. Vzz is the tensor's principal value of largest size. A coupling is the size of eQVzz/h, for the isotope's tabulated quadrupole moment Q (Stone, IAEA, INDC(NDS)-0833, 2021).", "The remaining notes are on the crystal's structure and ground state.", "The gap in r²SCAN is typically 20 to 30% too narrow, by our tests."], "structure": {"cell": {"a": 4.887, "c": 9.372}, "sites": [["Ba", "2a", 0, 0, 0], ["Al", "2c", "1/3", "2/3", 0.25], ["B", "2d", "2/3", "1/3", 0.25], ["O", "6h", 0.3829, 0.0555, 0.25], ["F", "4f", "1/3", "2/3", 0.0538]], "relaxed_in": "r²SCAN", "starting_structure": "a measured one from the Crystallography Open Database"}, "values": {"sites": {"Ba": {"Vzz_1e21_V_per_m2": -2.54, "asymmetry": 0.0, "isotope": "137Ba", "quadrupole_coupling_size_MHz": 14.5, "highest_NQR_line_MHz": 7.25}, "Al": {"Vzz_1e21_V_per_m2": 1.55, "asymmetry": 0.0, "Vzz_axis": "along c (towards a neighbouring F)", "isotope": "27Al", "quadrupole_coupling_size_MHz": 5.48, "highest_NQR_line_MHz": 1.65}, "B": {"Vzz_1e21_V_per_m2": 2.56, "asymmetry": 0.0, "isotope": "11B", "quadrupole_coupling_size_MHz": 2.51, "highest_NQR_line_MHz": 1.26}, "O": {"Vzz_1e21_V_per_m2": 6.52, "asymmetry": 0.29, "isotope": "17O", "quadrupole_coupling_size_MHz": 4.04, "highest_NQR_line_MHz": 1.19}, "F": {"Vzz_1e21_V_per_m2": 4.66, "asymmetry": 0.0}}}, "ground_state": {"method": "r²SCAN", "program": "dft", "energy_above_hull_meV_per_atom": 0, "magnetic_order": "none"}, "notes_on_the_results": {"notes": ["By Löwdin's projections, Al's p orbital along the axis of Vzz holds 0.38 electrons, and the two across it 0.39 each on average. These counts move charge from anions to cations, so they compare only between sites with like neighbours, and to about 0.03 electron. So small an imbalance says little about the gradient.", "The remaining notes are on the crystal's structure and ground state.", "The crystal's relaxation began in space group P-6 with 16 atoms in the primitive cell, and ended within 0.03 Å of the higher symmetry of space group P-62c."]}, "run_times": {"this_property": ["r²SCAN single point with electric field gradients (16 atoms, 256 k-points): 6 s on 4 vCPUs (AMD EPYC).", "r²SCAN single point (16 atoms, 256 k-points): 20 s on 4 vCPUs (AMD EPYC).", "Together these used 1.7 vCPU-minutes."]}}